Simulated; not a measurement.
{"formula": "Rh2AuBe3", "space_group": "P4/mmm", "property": "optical response and colour of a metal", "method": {"name": "r²SCAN", "program": "dft", "known_error": "In our tests on 21 metals, its reflectance near 633 nm missed the measured one by 4 percentage points in the median, but by 19 to 28 in copper, TiN and AuAl₂, and in an earlier test by 38 in VN."}, "notes": ["The spectrum is that of independent particles, without local fields or spin–orbit coupling. The free electrons' damping isn't calculated, but taken as 0.1 eV. The transitions between bands are smeared by 0.1 eV, and their lifetimes, which would smooth peaks and dips, are left out.", "A reflectance is a flat surface's at normal incidence, and the colour is that of its mirror reflection in daylight. They and ε are means over polarisations. The film is free-standing and has that mean ε, and the sunlight is AM1.5G. The sphere is far smaller than the wavelength, and a value for a range is a mean over photon energy.", "The lowest plasmon is taken as the first energy at which ε₁ rises through zero with an ε₂ under 2, or under 5 if that zero is sharp. The strongest peak of energy loss can lie far higher. Over 8 eV ε₁ often grazes zero, so the plasmon can be many eV wide, and another zero could have counted. Its energy hasn't been tested against measurement."], "structure": {"cell": {"a": 2.841, "c": 8.363}, "sites": [["Rh", "2g", 0, 0, 0.3362], ["Au", "1a", 0, 0, 0], ["Be", "1d", 0.5, 0.5, 0.5], ["Be", "2h", 0.5, 0.5, 0.2001]], "relaxed_in": "r²SCAN", "starting_structure": "a calculated one from the Open Quantum Materials Database"}, "values": {"unscreened_plasma_energy_of_free_electrons_eV": 6.08, "least_unscreened_plasma_energy_over_polarisations_eV": 4.87, "polarisation_of_plasmon_and_onset": "across c", "lowest_plasmon_eV": 20.94, "interband_onset_eV": null, "reflectance_percent": {"450 nm": 52, "550 nm": 56, "633 nm": 54, "650 nm": 54}, "permittivity_at_633_nm": {"ε1": -1.7, "ε2": 18}, "interband_ε2": {"0.5 eV": 25, "0.75 eV": 46, "1 eV": 38, "1.25 eV": 21, "1.5 eV": 16, "2 eV": 18, "3 eV": 12, "5 eV": 6.5}, "plasmonic_quality_−ε1/ε2_at_633_nm": 0.09, "colour_CIELAB": {"L*": 79, "a*": -3, "b*": 2, "C*": 3}, "sunlight_absorbed_by_an_opaque_piece_percent": 37, "daylight_through_a_10_nm_film_percent": 24, "width_of_hyperbolic_range_eV": 0.0, "absorption_of_a_small_sphere_in_water_um2_per_um3": {"400 to 700 nm": 17, "700 to 1350 nm": 5.8}, "mean_interband_ε2_from_800_to_2500_nm": 31}, "ground_state": {"method": "r²SCAN", "program": "dft", "energy_above_hull_meV_per_atom": 12, "magnetic_order": "none"}, "notes_on_the_results": {"notes": ["The free electrons' plasma energy is 6.08 eV (6.6 across c and 4.9 along c). The plasmon is given for light polarised across c, where the crystal conducts best. That polarisation's ε₁ first rises through zero at 5.01 eV, but with an ε₂ of 5.8 that is too damped to count as a plasmon. The lowest zero that is sharp, or has little loss, is the plasmon at 20.94 eV.", "Up to 8 eV, the mean ε₂ of the transitions between bands has a local peak of 52 at 0.8 eV. For light polarised across c, the ε₂ of the transitions between bands is already over 1 at 0.3 eV, the lowest energy that is looked at, so no onset is given. A clear window, in which it stays under 1 just above the plasmon, is looked for only where the plasmon lies under 5 eV.", "The absorption of a small sphere of it in water has no strong, clear peak between 0.5 and 5 eV, but rises to 61 μm² per μm³ by 5 eV. The sphere's plasmon needs ε₁ near −3.5 and a small ε₂.", "From 5.57 eV to 6.15 eV, ε₁ is negative for one polarisation and positive for another, and that is the widest of several such stretches. But to count as hyperbolic it has to be larger in size than ε₂ in both, and no such range is 0.05 eV wide. Within that stretch it comes nearest at 5.72 eV, where ε is 0.96 + 5.3i across c and −0.33 + 6.7i along c.", "The remaining notes are on the crystal's structure and ground state.", "The crystal lies 12 meV per atom above another structure of this formula, one built by analogy with a form of Mg₃Rh₂Au, in space group Cmmm."]}, "run_times": {"this_property": ["r²SCAN single point with independent-particle optics (6 atoms, 864 k-points, 432-point k-mesh for the optics, 64 bands, k·p interpolation between the k-points): 48 s on 4 vCPUs (Intel Xeon)."]}}